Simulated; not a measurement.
{"material": "amorphous Si₆₅Ta₂₆Al₉ oxynitride with 11% N", "family": "silicate, aluminate and oxynitride glasses", "design": {"Al": 9, "Mg": 0, "Sr": 0, "La": 0, "Y": 0, "Sc": 0, "Ta": 26, "Ti": 0, "nitrogen": 11}, "nominal_atomic_percent": {"Si": 21.84, "Ta": 8.74, "Al": 3.02, "O": 59.1, "N": 7.3}, "method": "A learned potential (a NEP fitted to r²SCAN) cooled 16 melts of about 399 atoms from 3857 K at 7 K/ps in LAMMPS. Anions were kept from pairing in the melts, and any percentage of N in the name is of the anions. The densities and neighbours are the potential's, at 300 K, over the 16 that stayed amorphous. The mean coordination counts the anions around a cation, which lie within 2.4 Å of Al, 2.1 Å of Si and 2.6 Å of Ta, or 0.1 Å more for nitrogen. The neighbours are counted in the same way. The rest are means over small cells, which the potential quenched faster. r²SCAN in the DFT code relaxed the atoms without spin, in a cell whose volume the potential had set, and HSE06 was run on the result. A gap lies between a cell's highest filled and lowest empty levels at Γ, so tail and defect states count. The formation energy is from the elements' crystals and O₂ and N₂ molecules, with no correction. The quench is many orders of magnitude faster than any real melt's, and the glass has no hydrogen or pores, so a deposited film may be denser or lighter. This composition may crystallise, unmix or lose nitrogen when it is really melted.", "check_against_measurements": {"summary": "This method's density was compared with 56 measurements on bulk silicate, aluminate and oxynitride glasses, of which 23 were new after the potential's last refit. It was 4% low on average and 11% low at worst, in the only glass with Ta, and a change between two glasses was off by 3.7% (root mean square). Only one glass had Ti, and every one with nitrogen also had Mg, Sr, Sc, Y or La. The number density is the same quantity over the known mean mass, so it has the same errors. No deposited film was compared, and nor was any gap, formation energy or coordination number.", "properties": {"density": {"bar": "met", "least_change_taken_as_resolved": "8%"}, "number density": {"bar": "met", "least_change_taken_as_resolved": "8%"}}}, "density_g_per_cm3": {"mean": 3.664, "standard_error": 0.025}, "atoms_per_nm3": {"mean": 66.364, "standard_error": 0.441}, "mean_coordination": {"mean": 4.258, "standard_error": 0.007}, "formation_energy_ev_per_atom": {"mean": -2.685, "standard_error": 0.004}, "r2scan_gap_ev": {"mean": 2.984, "standard_error": 0.133}, "hse06_gap_ev": {"mean": 3.957, "standard_error": 0.125}, "each_glass_density_g_per_cm3": [3.747, 3.805, 3.68, 3.498, 3.649, 3.747, 3.594, 3.622, 3.535, 3.683, 3.694, 3.696, 3.722, 3.726, 3.446, 3.776], "neighbours": {"Al": {"O": {"number": 3.606, "distance_angstrom": 1.775}, "N": {"number": 0.456, "distance_angstrom": 1.886}}, "Si": {"O": {"number": 3.515, "distance_angstrom": 1.629}, "N": {"number": 0.485, "distance_angstrom": 1.724}}, "Ta": {"O": {"number": 3.998, "distance_angstrom": 1.963}, "N": {"number": 0.97, "distance_angstrom": 2.0}}}, "small_cells": {"asked": 6, "relaxed": 6, "with_hse06": 6, "whose_relaxation_ended_early": 0, "with_crystalline_order": 0}, "run_times": ["a learned potential's quench at 7 K/ps in LAMMPS, 4 melts to a run, 4 runs (399 atoms): 3,049 to 4,676 s each on 4 vCPUs (Intel Xeon).", "a learned potential's quench of 6 small cells in LAMMPS (80 atoms): 223 s on 4 vCPUs (Intel Xeon).", "r²SCAN relaxation, 6 runs (78 to 83 atoms): 26 to 113 s each on 16 vCPUs (AMD EPYC, Intel Xeon).", "r²SCAN single point, 6 runs (78 to 83 atoms): 5 to 20 s each on 16 vCPUs (AMD EPYC, Intel Xeon).", "HSE06 single point, 6 runs (78 to 83 atoms): 13 to 28 s each on 16 vCPUs (AMD EPYC)."]}